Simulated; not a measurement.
{"formula": "Rb10Te4S", "space_group": "I4/m", "property": "Bader charges", "method": {"name": "r²SCAN+rVV10, with Bader's analysis of the density", "program": "our DFT code", "known_error": "In our tests on over 100 crystals, our DFT code's and VASP's mean charges of an element differed by 0.01 e in the median, and by about 0.3 e at most, in perchlorates, where our DFT code's match a calculation with all the electrons."}, "notes": ["A Bader charge is not an oxidation state: in a salt it's usually smaller, and in an alloy it also counts how the atoms share the space.", "Our own script averages the atoms' charges, and gives any maximum of the density on a bond between two like atoms of a non-metal or metalloid to those atoms.", "The values leave out spin–orbit coupling.", "The remaining notes are on the crystal's structure and ground state.", "The gap in r²SCAN+rVV10 is typically 20 to 30% too narrow, by our tests.", "With spin–orbit coupling a gap in r²SCAN+rVV10 is usually too narrow, so it needn't be nearer the real one than the gap without."], "values": {"mean_charges_e": {"Rb": 0.76, "Te": -1.51, "S": -1.56}, "mean_basin_volumes_Å3": {"Rb": 32.6, "Te": 68.9, "S": 49.2}}, "structure": {"cell": {"a": 13.142, "c": 8.329}, "sites": [["Rb", "4d", 0, 0.5, 0.25], ["Rb", "16i", 0.0954, 0.1907, 0.2369], ["Te", "8h", 0.2034, 0.3989, 0], ["S", "2a", 0, 0, 0]], "relaxed_in": "r²SCAN+rVV10", "starting_structure": "a calculated one from the Alexandria database"}, "ground_state": {"method": "r²SCAN+rVV10", "program": "our DFT code", "energy_above_hull_meV_per_atom": 15, "magnetic_order": "none"}, "notes_on_the_results": {"notes": ["The basins leave out 9% of the cell, where the density is under 0.001 electrons per bohr³."]}, "run_times": {"this_property": ["Our DFT code, r²SCAN+rVV10 single point with Bader charges (15 atoms, 48 k-points): 92 s on 4 vCPUs (Intel Xeon)."]}}